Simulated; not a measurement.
{"series": "Loss of Cp from MCpMe2 as a radical, in the gas", "what_changes": "the central atom, M", "about": "These values are gathered from the members' own records, and the series may have further members that aren't given here. A pair of members is compared in the methods that have both. The methods disagree on it if two put it in opposite orders, each by more than any stated margin, and it's otherwise too close to tell if one is within that margin. Signs are counted likewise. A percentage is null where the mean size is within the margin. Agreement between methods doesn't show that they're right.", "quantities": [{"quantity": "the reaction's enthalpy at 298 K, in kJ/mol", "methods_and_checks": ["Single points, in Gaussian bases, on PBE0-D3(BJ) structures, with shared vibrational and spin–orbit terms. CCSD(T) is in a triple-zeta basis, with MP2's correction to quadruple zeta. A member may never have been made. The check that follows covers only the members that are marked as within it. On 36 measured main-group bond enthalpies (nearly all to H, halogens or alkyls, and none of them to Ga or In), ωB97M-V is off by a mean of 10 kJ/mol (3.1%), and passes the marks that were set beforehand."], "members": [{"member": "BCpMe2", "ωB97M-V": 363.9, "PBE0-D3(BJ)": 350.1, "r²SCAN-D4": 333.5, "ωB97M(2)": 367.9, "CCSD(T)": 362.0}, {"member": "AlCpMe2", "ωB97M-V": 347.0, "PBE0-D3(BJ)": 326.5, "r²SCAN-D4": 318.1, "ωB97M(2)": 342.9, "CCSD(T)": 333.9}, {"member": "GaCpMe2", "ωB97M-V": 287.8, "PBE0-D3(BJ)": 285.9, "r²SCAN-D4": 278.2, "ωB97M(2)": 299.0, "CCSD(T)": 297.2}, {"member": "InCpMe2", "ωB97M-V": 255.8, "PBE0-D3(BJ)": 249.9, "r²SCAN-D4": 240.9, "ωB97M(2)": 264.4, "CCSD(T)": 259.9}], "agreement": {"margin": 4.0, "all methods": {"on_each_member's_sign": {"agree": 4, "disagree": 0}, "on_each_pair's_order": {"agree": 6, "disagree": 0}}, "PBE0-D3(BJ) against ωB97M-V": {"on_each_member's_sign": {"agree": 4, "disagree": 0}, "on_each_pair's_order": {"agree": 6, "disagree": 0}, "mean_difference": -10.5, "mean_absolute_difference_as_percent_of_the_mean_size": 3.4, "mean_absolute_difference_in_changes_between_members_as_percent_of_their_mean_size": 16.6}, "r²SCAN-D4 against ωB97M-V": {"on_each_member's_sign": {"agree": 4, "disagree": 0}, "on_each_pair's_order": {"agree": 6, "disagree": 0}, "mean_difference": -20.9, "mean_absolute_difference_as_percent_of_the_mean_size": 6.7, "mean_absolute_difference_in_changes_between_members_as_percent_of_their_mean_size": 19.9}, "ωB97M(2) against ωB97M-V": {"on_each_member's_sign": {"agree": 4, "disagree": 0}, "on_each_pair's_order": {"agree": 6, "disagree": 0}, "mean_difference": 4.92, "mean_absolute_difference_as_percent_of_the_mean_size": 2.2, "mean_absolute_difference_in_changes_between_members_as_percent_of_their_mean_size": 13.2}, "CCSD(T) against ωB97M-V": {"on_each_member's_sign": {"agree": 4, "disagree": 0}, "on_each_pair's_order": {"agree": 6, "disagree": 0}, "mean_difference": -0.375, "mean_absolute_difference_as_percent_of_the_mean_size": 2.3, "mean_absolute_difference_in_changes_between_members_as_percent_of_their_mean_size": 19.2}}}]}